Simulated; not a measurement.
{"formula": "CsNa(ClO4)2", "space_group": "R-3m", "property": "refractive index and optical absorption", "method": {"name": "r²SCAN by independent particles, moved to HSE06's gap, without excitons, local fields, phonons or spin–orbit coupling", "program": "dft", "known_error": "In our tests on 54 crystals with direct gaps over 1.2 eV, it missed the refractive index measured below the gap by 3% on average, while Abbe numbers were about a quarter too high, and absorption near the edge was often only half the measured."}, "notes": ["The onsets share the error of HSE06's gap. In our tests on 19 crystals other than halides to which it gave over 6 eV, HSE06 missed the measured gap, mostly an edge of absorption, by 0.65 eV on average, and was usually too narrow.", "The remaining notes are on the crystal's structure and ground state.", "The gap in r²SCAN is typically 20 to 30% too narrow, by our tests."], "structure": {"cell": {"a": 5.575, "c": 20.737}, "sites": [["Cs", "3a", 0, 0, 0], ["Na", "3b", 0, 0, 0.5], ["Cl", "6c", 0, 0, 0.2246], ["O", "6c", 0, 0, 0.1552], ["O", "18h", 0.1416, 0.8584, 0.2483]], "relaxed_in": "r²SCAN", "starting_structure": "a calculated one from the Open Quantum Materials Database"}, "values": {"refractive_index_at_long_wavelengths": 1.57, "electronic_permittivity": 2.46, "refractive_index_at_589_nm": 1.58, "birefringence_at_long_wavelengths": 0.006, "birefringence_at_589_nm": 0.006, "abbe_number": 78, "onset_of_direct_absorption_at_1_per_μm_eV": 8.81, "onset_above_band_gap_eV": 0.98, "onset_of_direct_absorption_at_10_per_μm_eV": 9.03, "direct_absorption_at_589_nm_per_μm": 0, "efficiency_of_an_ideal_solar_cell_0.5_μm_thick_by_direct_absorption_percent": 0.0}, "ground_state": {"method": "r²SCAN", "program": "dft", "energy_above_hull_meV_per_atom": 35, "magnetic_order": "none"}, "notes_on_the_results": {"notes": ["Every transition is moved up by 1.23 eV, which makes the least direct gap 7.83 eV, as in HSE06. That is also its band gap.", "The transition across r²SCAN's least direct gap, at Γ, is forbidden or nearly so: its Kane energy 2|p|²/m is under 0.01 eV. The first transition at that point whose mean Kane energy is 1 eV or more lies 1.58 eV higher.", "Direct absorption that is under 1 per μm, but can still matter in a thick piece, begins at the least direct gap of 7.83 eV.", "Some polarisation reaches 1 per μm at 8.76 eV, and at 8.89 eV all of them do, a spread of 0.13 eV. By axis, it is first reached at 8.76 eV across c and 8.89 eV along c.", "Up to 15 eV, the mean ε₂, smoothed by 0.1 eV, has peaks of 4.4 at 10.3 eV, 3.6 at 12.3 eV, 3.8 at 12.8 eV and 2.7 at 14.7 eV."]}, "run_times": {"this_property": ["HSE06 single point with band energies (12 atoms, 36 k-points, bands at 3 k-points): 11 s on 16 vCPUs (Intel Xeon).", "r²SCAN single point with independent-particle optics (12 atoms, 108 k-points, 85 bands, k·p interpolation between the k-points): 26 s on 4 vCPUs (Intel Xeon).", "r²SCAN single point with independent-particle optics (12 atoms, 108 k-points, 1 k-point for the optics, 29 empty bands): 7 s on 4 vCPUs (Intel Xeon).", "Together these used 5.1 vCPU-minutes."]}}